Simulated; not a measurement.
{"formula": "C24H24CuN6O8S2", "space_group": "P-1", "property": "relaxed structure and formation energy", "method": {"name": "r²SCAN+rVV10", "program": "dft", "known_error": "On molecular and organic crystals with hydrogen in our tests, none with a Hubbard U, it put 14 formation energies 0.1 eV per atom below their measured enthalpies, and made volumes 5% too small, on average. Its competing phases and elements may have used any of our builds. Put on one zero, their energies agreed within 0.13 meV per atom in nine of ten, but about one magnetic run in fifty ended in another state."}, "notes": ["The hull is built from a list of measured and predicted phases of these elements, in the same method. Most of those were relaxed by a learned potential and then loosely by DFT, which in a few left the potential's cell as it was.", "In our tests the cohesive energies of 22 transition metals missed by 0.4 eV per atom on average, and a compound carries its elements' errors in proportion.", "The formation energy leaves out zero-point energy, which matters with so much hydrogen, and in our tests those of compounds rich in N–H bonds lay 0.06 to 0.19 eV per atom below their measured enthalpies.", "An organic compound can lie far above the hull and still keep, since its bonds change only over high barriers.", "The groups are judged by their atoms' distances, and leave out bonds to metals.", "A label such as N1 counts that element's sites, in the structure's order.", "The formation energy is relative to N₂ molecules, H₂ molecules, fcc Cu, graphite, O₂ molecules and orthorhombic S₈.", "Our list of phases has no other structure of this formula, so none was compared.", "r²SCAN binds monovalent Cu in oxides too weakly against divalent Cu and the metal, by about 0.1 eV for each Cu atom in our test against measurement. So it makes Cu₂O unstable against CuO and Cu, though the real one is stable.", "Without a U, the gap in r²SCAN+rVV10 of a compound with moments on an open d shell can be several times too narrow.", "r²SCAN+rVV10 can choose the wrong magnetic order, or give one to a crystal that really has none."], "caution": "Some of these results are doubtful; see the notes after them.", "values": {"formation_energy_eV_per_atom": -0.245, "energy_above_hull_meV_per_atom": 250, "cohesive_energy_eV_per_atom": 4.91, "band_gap_eV": 1.01, "gap_is_direct": false, "least_direct_gap_eV": 1.19, "density_g_per_cm3": 1.86, "volume_Å3_per_atom": 8.94, "magnetic_order": "ferromagnetic", "kind_of_order_is_decided_in_this_method": false, "net_moment_μB_per_formula_unit": 1.0, "covalent_groups_of_non_metals_per_formula_unit": {"C12H10N3O3S": 2, "H2O": 2}, "dimensions_of_bonding": 1, "is_polar": false, "nearest_neighbours_Å": {"H–O": 0.98, "N–H": 1.02, "H–C": 1.08, "N–N": 1.26, "C–C": 1.38, "O–S": 1.46, "N–Cu": 2.04}, "neighbours": {"N1": "2 H at 1.02 Å (108° apart), 1 C at 1.42 Å and 1 Cu at 2.04 Å (C–N–Cu 119°)", "N2 and N3": "1 N at 1.26 Å and 1 C at 1.40 to 1.41 Å (N–N–C 114 to 115°)", "H1, H2, H4, H5, H9, H10, H11 and H12": "1 C at 1.08 to 1.09 Å", "H3": "1 N at 1.02 Å, facing 1 O at 1.99 Å (N–H···O 153°)", "H6": "1 O at 0.99 Å, facing 1 O at 1.64 Å (O–H···O 173°)", "H7": "1 N at 1.02 Å, facing 1 O at 2.39 Å (N–H···O 161°)", "H8": "1 O at 0.98 Å, facing 1 O at 1.85 Å (O–H···O 148°)", "Cu": "2 N at 2.04 Å and 4 O (2 at 2.04 and 2 at 2.31 Å) [CuN₂O₄ octahedron, uneven bonds, angles 86 to 94°]", "C1, C2, C3, C4, C9, C10, C11 and C12": "1 H at 1.08 to 1.09 Å and 2 C at 1.38 to 1.40 Å (C–C–C 119 to 120°)", "C5, C6 and C7": "2 C at 1.39 to 1.40 Å and 1 N at 1.40 to 1.42 Å", "C8": "2 C at 1.39 and 1.40 Å (121° apart) and 1 S at 1.76 Å", "O1 and O4": "1 S at 1.46 to 1.48 Å", "O2": "1 S at 1.46 Å and 1 Cu at 2.31 Å (S–O–Cu 138°)", "O3": "2 H at 0.98 and 0.99 Å (103° apart) and 1 Cu at 2.04 Å", "S": "3 O (2 at 1.46 and 1 at 1.48 Å) and 1 C at 1.76 Å"}, "lowest_mixture_of_other_formulas": [{"formula": "C", "share_of_atoms": 0.339}, {"formula": "(NH4)2CO3·H2O", "space_group": "Pnma", "share_of_atoms": 0.262, "formation_energy_eV_per_atom": -0.855, "structure_is_from": "OQMD"}, {"formula": "NH4CH2O2N", "space_group": "Ibam", "share_of_atoms": 0.169, "formation_energy_eV_per_atom": -0.731, "structure_is_from": "the Materials Project"}, {"formula": "(NH4)2SO4", "space_group": "Pna2_1", "share_of_atoms": 0.115, "formation_energy_eV_per_atom": -0.92, "structure_is_from": "the Materials Project"}, {"formula": "(NH4)2S", "space_group": "Fm-3m", "share_of_atoms": 0.085, "formation_energy_eV_per_atom": -0.377, "structure_is_from": "OQMD"}, {"formula": "CuS", "space_group": "R-3m", "share_of_atoms": 0.031, "formation_energy_eV_per_atom": -0.291, "structure_is_from": "our own calculations"}], "energy_above_that_mixture_meV_per_atom": 250}, "structure": {"cell": {"a": 5.799, "b": 6.892, "c": 15.115, "alpha": 100.84, "beta": 98.94, "gamma": 95.57}, "sites": [["N", "2i", 0.1565, 0.1606, 0.9196], ["N", "2i", 0.1622, 0.8079, 0.5548], ["N", "2i", 0.3588, 0.7727, 0.5342], ["H", "2i", -0.0142, 0.549, 0.4163], ["H", "2i", -0.0147, 0.4064, 0.2521], ["H", "2i", 0.083, 0.2902, 0.9224], ["H", "2i", 0.181, 0.0348, 0.3841], ["H", "2i", 0.1897, 0.8715, 0.2233], ["H", "2i", 0.2506, 0.7237, 0.0335], ["H", "2i", 0.3248, 0.194, 0.955], ["H", "2i", 0.2883, 0.7507, 0.9377], ["H", "2i", 0.2889, 0.3515, 0.7142], ["H", "2i", 0.2865, 0.2176, 0.5484], ["H", "2i", 0.5017, 0.9811, 0.8595], ["H", "2i", 0.5134, 0.8255, 0.6992], ["Cu", "1a", 0, 0, 0], ["C", "2i", 0.0307, 0.0266, 0.3303], ["C", "2i", 0.0363, 0.9369, 0.2409], ["C", "2i", 0.1422, 0.5709, 0.3868], ["C", "2i", 0.1427, 0.4917, 0.2958], ["C", "2i", 0.1577, 0.0688, 0.8272], ["C", "2i", 0.1697, 0.8918, 0.6473], ["C", "2i", 0.3471, 0.6806, 0.4421], ["C", "2i", 0.3476, 0.5237, 0.26], ["C", "2i", 0.3542, 0.9805, 0.8058], ["C", "2i", 0.3612, 0.8932, 0.7165], ["C", "2i", 0.446, 0.373, 0.685], ["C", "2i", 0.4454, 0.2975, 0.5931], ["O", "2i", 0.1894, 0.5575, 0.0944], ["O", "2i", 0.2244, 0.2267, 0.1225], ["O", "2i", 0.2674, 0.8274, 0.9968], ["O", "2i", 0.4208, 0.5458, 0.8746], ["S", "2i", 0.3375, 0.433, 0.1421]], "relaxed_in": "r²SCAN+rVV10", "before_relaxation": {"source": "a measured one from the Crystallography Open Database", "space_group": "P-1", "cell": {"a": 5.933, "b": 6.985, "c": 15.325, "alpha": 102.1, "beta": 98.28, "gamma": 95.67}, "sites": [["N", "2i", 0.1479, 0.1515, 0.9178], ["N", "2i", 0.1609, 0.8008, 0.5524], ["N", "2i", 0.3529, 0.7674, 0.532], ["H", "2i", 0.006, 0.5551, 0.4069], ["H", "2i", 0.014, 0.423, 0.2567], ["H", "2i", 0.091, 0.251, 0.9163], ["H", "2i", 0.145, 0.038, 0.3735], ["H", "2i", 0.173, 0.89, 0.2269], ["H", "2i", 0.246, 0.742, 0.025], ["H", "2i", 0.273, 0.179, 0.938], ["H", "2i", 0.289, 0.772, 0.9491], ["H", "2i", 0.3177, 0.3513, 0.712], ["H", "2i", 0.325, 0.239, 0.5589], ["H", "2i", 0.471, 0.98, 0.85], ["H", "2i", 0.481, 0.821, 0.6962], ["Cu", "1a", 0, 0, 0], ["C", "2i", 0.0268, 0.0348, 0.331], ["C", "2i", 0.0352, 0.9475, 0.242], ["C", "2i", 0.143, 0.5738, 0.3827], ["C", "2i", 0.1447, 0.4968, 0.292], ["C", "2i", 0.1528, 0.0589, 0.8247], ["C", "2i", 0.168, 0.8846, 0.6463], ["C", "2i", 0.3418, 0.6785, 0.4383], ["C", "2i", 0.3463, 0.5272, 0.2576], ["C", "2i", 0.3457, 0.9738, 0.8027], ["C", "2i", 0.353, 0.8862, 0.7134], ["C", "2i", 0.4541, 0.3712, 0.6875], ["C", "2i", 0.4551, 0.2986, 0.596], ["O", "2i", 0.1988, 0.5604, 0.095], ["O", "2i", 0.2311, 0.2348, 0.1187], ["O", "2i", 0.2578, 0.8273, 0.9956], ["O", "2i", 0.4245, 0.5425, 0.8754], ["S", "2i", 0.3398, 0.4379, 0.14]]}}, "measured": ["Measured at 173 K: a = 5.933 Å, b = 6.985 Å, c = 15.325 Å, α = 102.10°, β = 98.28° and γ = 95.67° (Dalton Transactions, 2009; COD 7000731). The relaxed volume is 4.6% smaller. In the measured cell, the relaxed fractional coordinates put every atom but H within 0.10 Å of its measured place, and every H within 0.37 Å. A measured place of H is often rough, above all where it was found with X-rays, which hardly see H and put it too near the atom that it is bonded to."], "notes_on_the_results": {"notes": ["DFT reaches this structure both by itself and after a learned potential has taken the relaxation's first steps. No distortion of lower symmetry was looked for, except any that an order of spins or orbitals brings, so the crystal may be unstable against one.", "Another state ties with parallel spins, which are shown by convention.", "The lowest orders that were compared lie within 1 meV per magnetic atom of each other, so in this method the crystal would order only below about 10 K, if at all, unless other pairs of spins couple more strongly.", "Through its 2 N and 4 O, Cu shares corners with 2 S. Through its 3 O, S shares a corner with 1 Cu. That count leaves out C.", "The strongest bonds, judged by their lengths, form chains, and the shortest contact between those is H–O at 1.64 Å. Between atoms other than H it is O–O at 2.63 Å.", "The CuS in the mixture lies 8 meV per atom below a measured form, which is in space group P6_3/mmc (COD 9009723).", "The magnetic order is undecided, since the lowest states are too close to rank with confidence.", "The gap depends on the order: in r²SCAN+rVV10 and on the same k-points, another state, with opposed spins and no net moment, has a gap that is 0.09 eV wider.", "The band gap runs from the top of the valence bands at the zone-boundary point k = (0, 0.5, −0.5) in the majority spin to the bottom of the conduction bands at the zone-boundary point k = (0.5, 0, −0.5) in the other. The least direct gap within one spin lies at the zone-boundary point k = (0, 0.5, 0). Here k is in the reciprocal axes of the conventional cell."]}, "run_times": {"relaxation_and_ground_state": ["The learned potential PET-MAD, first guess at the structure, which DFT may not use (65 atoms): 62 s on 4 vCPUs (AMD EPYC).", "r²SCAN+rVV10 single point, 16 runs: from 9 s (65 atoms, 12 k-points, light settings) to 49 s (65 atoms, 24 k-points, spin-polarised) on 16 vCPUs, summing to 5.4 min.", "r²SCAN+rVV10 relaxation, 6 runs (spin-polarised): from 55 s (65 atoms, 24 k-points, 11 steps) to 3.9 min (130 atoms, 42 k-points, 2 steps) on 16 vCPUs (AMD EPYC), summing to 10 min.", "r²SCAN+rVV10 single point with band energies, 4 runs (65 atoms, 84 k-points, spin-polarised): from 59 s (bands at 15 k-points) to 95 s (bands at 73 k-points) on 16 vCPUs (AMD EPYC), summing to 5.3 min.", "Together these used 5.7 vCPU-hours."]}}